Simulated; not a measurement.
{"formula": "Tl2ZnGeTe4", "space_group": "I-42m", "property": "spin–orbit splittings at the band edges", "method": {"name": "r²SCAN with spin–orbit coupling", "program": "dft", "known_error": "In our tests on 11 semiconductors with no atom heavier than tellurium, r²SCAN's split-off energies were typically 5% under the measured ones (in Carrier and Wei, arXiv:cond-mat/0403409), while its gaps are usually too narrow, and its spin splittings have had only one test against measurement (Sakano et al., arXiv:1205.3005)."}, "notes": ["The bands, and so the gap, were made self-consistent with spin–orbit coupling, with no atom moved.", "Coordinates of k are in the reciprocal axes of the conventional cell.", "The remaining notes are on the crystal's structure and ground state.", "The ground state's two gaps alone don't show whether spin–orbit coupling has inverted the bands."], "caution": "Some of these results are doubtful; see the notes after them.", "values": {"r²SCAN_gap_without_the_coupling_eV": 0.49, "r²SCAN_gap_with_the_coupling_eV": 0.4, "valence_top_at": "zone-boundary point k = (1, 0, 0)", "conduction_bottom_at": "near k = (0.99, 0.01, 0.17)", "valence_spin_splitting_meV": 0, "valence_spin_splitting_coefficient_α_eV_Å": "under 0.05", "conduction_spin_splitting_meV": 4}, "structure": {"cell": {"a": 8.446, "c": 6.826}, "sites": [["Tl", "4c", 0, 0.5, 0], ["Zn", "2a", 0, 0, 0], ["Ge", "2b", 0, 0, 0.5], ["Te", "8i", 0.1693, 0.1693, 0.2574]], "relaxed_in": "r²SCAN+rVV10", "starting_structure": "a calculated one, made by putting other elements into a structure from the Materials Project or the Crystallography Open Database and relaxing it with the learned potential PET-OMat"}, "ground_state": {"method": "r²SCAN+rVV10", "program": "dft", "energy_above_hull_meV_per_atom": 0, "magnetic_order": "none"}, "notes_on_the_results": {"notes": ["In so narrow a gap the coupling may have inverted the bands, which this calculation doesn't check.", "Without the coupling, neither edge is a threefold level that lies clear of the other bands, so no split-off energy is given.", "Spins at the valence edge: the band's two branches lie within 1 meV of each other. Near the zone-boundary point k = (1, 0, 0) they have no splitting that is linear in k, or one with a coefficient under 0.05 eV Å. The fit gives about 0.038, which is too small to be resolved here.", "Spins at the conduction edge: the band's two branches lie 4.5 meV apart. The edge lies 0.154 Å⁻¹ from the zone-boundary point k = (1, 0, 0), where time reversal makes them meet, and 119 meV lower than the band there. That is more than the splitting, so the edge has been moved by something else, and no linear coefficient describes it. Close to that point the band's branches part by 2αk, with α of 0.37 eV Å across [0 0 1] and next to nothing along it, which doesn't count as the edge's.", "The remaining notes are on the crystal's structure and ground state.", "In r²SCAN+rVV10, a gap as narrow as this crystal's is often half the real one, or less."]}, "run_times": {"this_property": ["r²SCAN single point, 2 runs (8 atoms): 4 s (45 k-points) and 6 s (192 k-points) on 4 vCPUs (AMD EPYC).", "r²SCAN single point with band energies, 3 runs (8 atoms, 96 k-points): from 5 s (bands at 15 k-points) to 10 s (bands at 60 k-points) on 4 vCPUs (AMD EPYC), summing to 21 s.", "r²SCAN+SOC single point with band energies (8 atoms, 4×4×4 k-mesh, with a search for the band edges over many further k-points): 32 s on 16 vCPUs (Intel Xeon).", "Together these used 11 vCPU-minutes."]}}